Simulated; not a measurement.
{"formula": "Cu2Ga2Te3S", "space_group": "C2", "property": "quasiparticle band gap", "method": {"name": "G₀W₀ from r²SCAN with the DFT code's correction for the incomplete basis, without phonons or spin–orbit coupling, but for the values that name the coupling", "program": "The DFT code, with the basis correction from", "known_error": "In our tests on 40 compounds of Cu, G₀W₀ from r²SCAN with the basis correction and the self-energy's diagonal alone missed 26 measured band gaps by 0.3 eV on average (by 14% in the median) and by 0.8 at worst, and was too wide in 6 and too narrow in 20. It lay from 0.19 eV below to 0.78 eV above the 14 measured optical gaps, which excitons can lower, and differed from them by 7% in the median. Spin–orbit coupling was included in those tests."}, "notes": ["For the gap with spin–orbit coupling, each band edge is moved as the coupling moves it in r²SCAN."], "values": {"band_gap_eV": 1.48, "gap_type": "direct", "valence_top_at": "Γ", "conduction_bottom_at": "Γ", "least_direct_gap_eV": 1.48, "numerical_error_eV": 0.25, "quasiparticle_weight_at_valence_top": 0.73, "quasiparticle_weight_at_conduction_bottom": 0.78, "gap_between_the_same_states_in_r²SCAN_eV": 0.83, "gap_between_the_same_states_with_bare_exchange_eV": 8.3, "band_gap_with_spin_orbit_eV": 1.39, "least_direct_gap_with_spin_orbit_eV": 1.39}, "structure": {"cell": {"a": 12.885, "b": 5.837, "c": 5.816, "beta": 116.17}, "sites": [["Cu", "4c", 0.113, 0, 0.8357], ["Ga", "4c", 0.1194, 0.4545, 0.3866], ["Te", "2a", 0, 0.7312, 0], ["Te", "4c", 0.2495, 0.7221, 0.7656], ["S", "2b", 0, 0.2252, 0.5]], "relaxed_in": "r²SCAN+rVV10", "starting_structure": "a calculated one, made by putting other elements into a structure from the Materials Project or the Crystallography Open Database and relaxing it with the learned potential PET-OMat"}, "ground_state": {"method": "r²SCAN+rVV10", "program": "dft", "energy_above_hull_meV_per_atom": 29, "band_gap_eV": 0.81, "band_gap_with_spin_orbit_eV": 0.72, "magnetic_order": "none"}, "notes_on_the_results": {"notes": ["G₀W₀ starts from r²SCAN without rVV10, whose gap on this structure is 0.83 eV.", "On 72 k-points, with the screening and the empty bands cut off at 100 eV, G₀W₀'s gap is an unconverged 1.16 eV between the final edge states. Extrapolating the mesh, from 32 and 72 points, changes that by +0.03 eV. The DFT code's own correction for the incomplete basis, taken from two further runs on that finer mesh, one without it and one with it and with the program's own choice of bands and screening cutoff, changes it by +0.28 eV. The numerical error is about ±0.25 eV, mostly from the basis. The basis's share of that error isn't measured for this crystal, but is taken as 40% of the correction, and at least 0.25 eV.", "The compact d levels of Cu converge very slowly with the basis in GW, so where they form a band edge, the gap rests on the DFT code's correction for that basis, and may be off by a few tenths of an eV.", "As is usual, this G₀W₀ takes only the self-energy's diagonal, and linearises the quasiparticle equation. The weights Z are from the runs without the basis correction.", "The DFT code gives the quasiparticle levels and their correction for the basis, and our own scripts extrapolate them in k-points and interpolate them onto a denser mesh of k-points."]}, "run_times": {"this_property": ["G₀W₀@r²SCAN quasiparticle energies with their ground state, 2 runs (8 atoms, 505 bands, 100 eV screening cutoff): 20 s (32 k-points) and 60 s (72 k-points) on 16 vCPUs (AMD EPYC).", "r²SCAN+rVV10 single point with band energies, 2 runs (8 atoms, 135 k-points): 15 s (bands at 1 k-point) and 20 s (bands at 29 k-points) on 4 vCPUs (AMD EPYC).", "G₀W₀@r²SCAN quasiparticle energies without the basis correction, with their ground state (8 atoms, 72 k-points, 505 bands, 100 eV screening cutoff): 3.8 min on 4 vCPUs (Intel Xeon).", "G₀W₀@r²SCAN quasiparticle energies with the basis correction, with their ground state (8 atoms, 72 k-points, 325 bands, 100 eV screening cutoff): 3.3 min on 4 vCPUs (Intel Xeon).", "r²SCAN single point, 2 runs (8 atoms): 10 s (48 k-points) and 20 s (200 k-points) on 4 vCPUs (AMD EPYC).", "r²SCAN single point with band energies (8 atoms, 135 k-points, bands at 179 k-points): 17 s on 16 vCPUs (AMD EPYC).", "r²SCAN single point with band energies (8 atoms, 135 k-points, bands at 5 k-points): 18 s on 4 vCPUs (AMD EPYC).", "r²SCAN+SOC single point with band energies (8 atoms, 75 k-points, with a search for the band edges over many further k-points): 29 s on 16 vCPUs (AMD EPYC).", "r²SCAN single point with band energies (8 atoms, 135 k-points, bands at 1 k-point): 19 s on 4 vCPUs (AMD EPYC).", "Together these used 69 vCPU-minutes."]}}